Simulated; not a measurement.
{"formula": "Zn2In2S5", "space_group": "P6_3mc", "property": "band gap", "method": {"name": "HSE06, without phonons or spin–orbit coupling, but for the values that name the coupling", "program": "dft"}, "structure": {"cell": {"a": 3.864, "c": 30.315}, "sites": [["Zn", "2b", "1/3", "2/3", 0], ["Zn", "2b", "1/3", "2/3", 0.2538], ["In", "2a", 0, 0, 0.3763], ["In", "2b", "1/3", "2/3", 0.6433], ["S", "2b", "1/3", "2/3", 0.1096], ["S", "2b", "1/3", "2/3", 0.3273], ["S", "2b", "1/3", "2/3", 0.5207], ["S", "2b", "1/3", "2/3", 0.7255], ["S", "2b", "1/3", "2/3", 0.919]], "relaxed_in": "r²SCAN+rVV10", "starting_structure": "a calculated one from the Materials Project"}, "values": {"band_gap_eV": 0.86, "gap_type": "direct", "valence_top_at": "Γ", "conduction_bottom_at": "Γ", "least_direct_gap_eV": 0.86, "band_gap_with_spin_orbit_eV": 0.84}, "measured": ["Measured: band gap 2.61 eV (powder, diffuse reflectance).", "Measured: optical gap 2.65 eV (hexagonal, 77 K, from fundamental absorption edge)."], "ground_state": {"method": "r²SCAN+rVV10", "program": "dft", "energy_above_hull_meV_per_atom": 85, "band_gap_eV": 0.38, "magnetic_order": "none"}, "notes_on_the_results": {"notes": ["The gap with spin–orbit coupling is HSE06's, less the 0.02 eV that the coupling takes from the gap in r²SCAN on this structure."], "on_the_method": {"known_error": "In our tests on 27 semiconductors to which it gave under 1 eV, HSE06 missed the measured gap by 0.2 eV on average."}}, "run_times": {"this_property": ["HSE06 single point with band energies (18 atoms, 49 k-points, bands at 1 k-point): 41 s on 16 vCPUs (AMD EPYC).", "r²SCAN single point, 2 runs (18 atoms): 9 s (36 k-points) and 31 s (200 k-points) on 4 vCPUs (AMD EPYC).", "r²SCAN single point with band energies (18 atoms, 64 k-points, bands at 52 k-points): 15 s on 16 vCPUs (AMD EPYC).", "r²SCAN single point with band energies (18 atoms, 64 k-points, bands at 3 k-points): 18 s on 4 vCPUs (AMD EPYC).", "r²SCAN+SOC single point with band energies (18 atoms, 49 k-points, with a search for the band edges over many further k-points): 43 s on 16 vCPUs (AMD EPYC).", "Together these used 30 vCPU-minutes.", "Of these, the runs added for a study of the band edges with spin–orbit coupling (methods run: r²SCAN, r²SCAN+SOC) used 19 vCPU-minutes.", "A calculation may also rest on runs that weren't added for it."]}}